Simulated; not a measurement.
{"formula": "Ti6NbGa5", "space_group": "Immm", "property": "orbital make-up of the electronic states", "method": {"name": "r²SCAN, with Löwdin's projections of the states", "program": "our DFT code", "known_error": "In our tests on 61 crystals, our DFT code and VASP agreed within 0.05 eV on a centre and 1 point on a share nine times in ten, but another choice of orbitals often changes a share by 10 to 60% of itself, and typically moves a centre by 0.1 eV, or by 0.3 for an early metal's d and 0.7 for a metal's p."}, "notes": ["Our DFT code projects the states on free atoms' orbitals, made orthogonal by Löwdin's method, and our own script averages over energy, so counts and shares are approximate.", "A shell's centre is the mean energy of the middle 80% of its filled states, over all its element's atoms, and its marks are the means around their 10% and 90% points. Its count includes its share of the bonds, so a formally empty shell has one too.", "Energies are from the Fermi level, and states are counted down to −17 eV. A shell may have gaps between its marks, so its centre is a mean and needn't be a level. Weight in a distant band can pull a mark far out, and the centre too.", "Densities of states are of both spins, and are converged to about 5%, except beside narrow peaks and in dips. Those at the Fermi level are averaged over about 0.1 eV, so beside a steep edge they take in its tail.", "The rest of the states lies in shells that aren't named, such as most elements' outer s, or in no orbital, as between the atoms. Most metals' empty p shells aren't projected on, so their neighbours' counts and shares take in part of that weight."], "caution": "The crystal's structure or ground state is in some doubt; see the notes after the results.", "structure": {"cell": {"a": 4.538, "b": 6.088, "c": 13.779}, "sites": [["Ti", "4g", 0, 0.2634, 0], ["Ti", "8l", 0, 0.2469, 0.3286], ["Nb", "2b", 0, 0.5, 0.5], ["Ga", "2c", 0.5, 0.5, 0], ["Ga", "4i", 0, 0, 0.1521], ["Ga", "4j", 0.5, 0, 0.3331]], "relaxed_in": "r²SCAN", "starting_structure": "a calculated one from the Alexandria database"}, "values": {"filled_shells": {"Ti 3d": {"electrons_per_atom": 2.9, "centre_eV": -1.67, "lower_mark_eV": -4.7, "upper_mark_eV": -0.3}, "Nb 4d": {"electrons_per_atom": 4.5, "centre_eV": -1.68, "lower_mark_eV": -4.2, "upper_mark_eV": -0.8}, "Ga 4s": {"electrons_per_atom": 1.2, "centre_eV": -7.07, "lower_mark_eV": -9.0, "upper_mark_eV": -3.9}, "Ga 4p": {"electrons_per_atom": 2.4, "centre_eV": -2.99, "lower_mark_eV": -6.6, "upper_mark_eV": -1.1}}, "states_at_the_fermi_level_per_eV_per_atom": 0.66, "mean_states_per_eV_per_atom_in_ranges_from_the_fermi_level": {"−1.5 to 0 eV": 0.8, "−0.3 to 0 eV": 0.59, "0 to 0.3 eV": 0.88, "0 to 1.5 eV": 1.09}, "shares_at_the_fermi_level_percent": {"Ti 3d": 83, "Ga 4p": 9, "Nb 4d": 3, "Ga 4s": 1, "the rest": 4}, "states_at_the_fermi_level_per_eV_per_atom_of_its_element": {"Ti 3d": 1.1, "Nb 4d": 0.24, "Ga 4s": 0.01, "Ga 4p": 0.15}}, "ground_state": {"method": "r²SCAN", "program": "our DFT code", "energy_above_hull_meV_per_atom": 61, "magnetic_order": "ferromagnetic", "kind_of_order_is_decided_in_this_method": false}, "notes_on_the_results": {"notes": ["Within 1.5 eV of the Fermi level the density of states, per eV and atom and averaged over about 0.1 eV, is highest (1.39) at +1.15 eV. Within 1.5 eV of the Fermi level it is lowest (0.45) at −0.35 eV.", "The remaining notes are on the crystal's structure and ground state.", "The magnetic order is undecided, since the lowest states are too close to rank with confidence. DFT often gives a metal weak moments that the real one lacks, so this one's may not be real."]}, "run_times": {"this_property": ["Our DFT code, r²SCAN single point with density of states (12 atoms, 8×8×8 k-mesh, 15×15×15 k-mesh for the density of states, spin-polarised): 1.8 min on 16 vCPUs (AMD EPYC)."]}}